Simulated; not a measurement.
{"formula": "PbMn2Br6", "space_group": "C2/m", "property": "Bader charges", "method": {"name": "r²SCAN+U+rVV10 (U = 1.7 eV on Mn), with Bader's analysis of the density", "program": "our DFT code", "known_error": "In our tests on over 100 crystals, our DFT code's and VASP's mean charges of an element differed by 0.01 e in the median, and by about 0.3 e at most, in perchlorates, where our DFT code's match a calculation with all the electrons."}, "notes": ["Sites are numbered by element in the order of the structure's list, and are given only where an element's atoms differ by 0.05 e or more.", "A Bader charge is not an oxidation state: in a salt it's usually smaller, and in an alloy it also counts how the atoms share the space.", "Our own script averages the atoms' charges, and gives any maximum of the density on a bond between two like atoms of a non-metal or metalloid to those atoms.", "The values leave out spin–orbit coupling.", "The remaining notes are on the crystal's structure and ground state.", "In our tests on five chlorides and bromides, the gap in r²SCAN with a U was up to 1.5 eV too narrow.", "With spin–orbit coupling a gap in r²SCAN+U+rVV10 is usually too narrow, so it needn't be nearer the real one than the gap without.", "r²SCAN+U+rVV10 can choose the wrong magnetic order, or give one to a crystal that really has none."], "values": {"mean_charges_e": {"Pb": 1.17, "Mn": 1.36, "Br": -0.65}, "charges_of_unlike_sites_e": {"Br1": -0.68, "Br2": -0.65, "Br3": -0.61}, "mean_basin_volumes_Å3": {"Pb": 24.9, "Mn": 12.5, "Br": 36.1}}, "structure": {"cell": {"a": 16.864, "b": 3.991, "c": 8.116, "beta": 99.77}, "sites": [["Pb", "2a", 0, 0, 0], ["Mn", "4i", 0.3292, 0, 0.6557], ["Br", "4i", 0.1681, 0, 0.5731], ["Br", "4i", 0.1797, 0, 0.119], ["Br", "4i", 0.491, 0, 0.7213]], "relaxed_in": "r²SCAN+U+rVV10 (U = 1.7 eV on Mn)", "starting_structure": "a calculated one from the Alexandria database"}, "ground_state": {"method": "r²SCAN+U+rVV10", "program": "our DFT code", "energy_above_hull_meV_per_atom": 31, "magnetic_order": "antiferromagnetic"}, "run_times": {"this_property": ["Our DFT code, r²SCAN+U+rVV10 single point with Bader charges (18 atoms, 80 k-points, spin-polarised): 43 s on 16 vCPUs (Intel Xeon)."]}}